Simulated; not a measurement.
{"step": "CCCC* → CCC* + C*", "face": "tetragonal WSi₂(112)", "about": "Part of a survey of atoms and small clusters of C, B, Si and P, some with N or O, which a precursor or co-reactant might leave in the thermal atomic layer deposition of WSi2 on itself. The slab was cut from the crystal at rev-vdW-DF2's lattice (a = 3.226, c = 7.858 Å), and is 8.4 Å thick, with its lowest 57% of atoms held and Si outermost. In rev-vdW-DF2 it had the lowest surface energy of 19 endings of 9 low-index faces that aren't polar, each in its smallest cell, at chemical potentials midway between those of the film's equilibria with its two neighbouring solids. In rev-vdW-DF2's tests of this slab with Cl, CO and an adatom, a finer k-mesh than the energies' moved an energy of adsorption by up to 0.005 eV (0.3%), a wider cell (where the site was the same) by 0.04 eV (2.4%), and more held layers by 0.09 eV (5.5%), where the percentages are of those energies' mean size. Its outer atoms shift off their symmetric places, in patterns that lie within 0.02 eV a cell of one another. The film is taken to be this form of the crystal, though it may grow in another, or be amorphous.", "method": "Plane-wave PAW DFT in our DFT code. rev-vdW-DF2 made the structures and vibrations, from starts that learned potentials proposed, and r²SCAN+rVV10, optB88-vdW and RPBE are single points on those structures. optB88-vdW is close kin to rev-vdW-DF2, so their agreement shows little, and RPBE has no dispersion, so it binds large fragments too weakly. A star marks what is adsorbed. Each fragment is alone in its cell on a clean face, where a film that grows is crowded and rough. Energies are electronic, with no zero-point energy unless they say so. The slab is W24Si60, with its lowest 48 atoms held, in a cell of 1.24 nm² by 22.5 Å, with a dipole correction. Its k-mesh is 2×2 shifted for structures and 3×3 for energies, which are extrapolated from a Gaussian smearing of 0.2 eV. Each energy had a search for lower electronic states. rev-vdW-DF2's also tested for a magnet, and the other methods have spin only where it found one. Wavenumbers are with the slab held still, so by the reduced mass the stretch of a bond to one of its atoms is too low, by up to about half where that atom is much the lighter. Reactants and products are each at their lowest found, and apart, from runs that aren't among those timed here. Atoms count as bonded within 1.22 times the sum of their covalent radii plus 0.1 Å, and hollows of different stacking aren't told apart.", "search": "The learned potential PET-MAD began 18 scans and 40 guesses with the bonds half made, and refined the lowest, which it also tried at 24 other places. Another learned potential climbed from 32 copies of the lowest tops. A second search began from a low pose of CCCC* that DFT had relaxed. DFT tried 5 of the lowest paths, and a lower one may exist. Moves between sites and conformers are taken to be faster than the step. One calculator jumped between all these structures, which is the likely cause of any warning on its trajectory's energy.", "known_errors": ["Against 15 barriers of small molecules on Ru, Rh, Ir and NiAl, derived from measurements (three are those of functionals that match molecular beams, one of them RPBE), the mean absolute error was 0.41 eV (46% of the mean size) in rev-vdW-DF2, 0.50 (55%) in r²SCAN+rVV10, 0.35 (39%) in optB88-vdW and 0.16 (18%) in RPBE. On average rev-vdW-DF2 put the 7 from the gas 0.56 eV (77%) too low, the 5 splittings on the surface 0.29 eV (31%) too low and the 3 recombinations 0.28 eV (22%) too high. In rev-vdW-DF2, 29 differences between them of over 0.2 eV (0.87 on average) were 58% off, and 86% had the right sign. So rev-vdW-DF2 missed our pass mark (0.2 eV and 25%, with differences under 50% off and 85% right in sign). RPBE met it. Trends between faces are barely tested. No measured case had a halogen, a precursor or a large ligand, or was on Mo or a silicide.", "No measured case had B, Si, P, a bare cluster or a C–C scission, and the error in an energy of formation grows with each atom.", "A random 162 steps were searched again on PET-MAD alone, about three times as hard and from another seed. In rev-vdW-DF2 its top was over 0.1 eV lower (about 14% of a typical barrier) in 24, and that much higher in 11. Only 10 of the lower ones were converged saddles that lead to the products, and those were at most 0.5 eV lower.", "As a test of the program alone, VASP made r²SCAN+rVV10 single points on the same structures for 1099 steps of smaller fragments without spin. Its barriers differed from our DFT code's by a mean 0.004 eV (0.6% of their mean size), and by at most 0.03."], "outcome": "The top is a saddle that was converged on DFT's forces, with a negative curvature along its mode. DFT relaxations from its two sides gave the structures before and after it. Those could stop at 0.05 eV/Å, so either may be a shelf and no true minimum.", "top_above_the_reactants_eV": {"rev-vdW-DF2": 1.53, "r²SCAN+rVV10": 1.47, "optB88-vdW": 1.42, "RPBE": 1.42, "range": "0.11 eV, 8% of their mean size (0.11 eV without RPBE)"}, "reaction_energy_eV": {"rev-vdW-DF2": 0.29, "r²SCAN+rVV10": 0.12, "optB88-vdW": 0.14, "RPBE": 0.14, "range": "0.17 eV, 99% of their mean size (0.17 eV without RPBE)", "signs": "agree"}, "rates": {"about": "By transition-state theory, at kT/h over the highest in free energy of the top and the two sides, with no tunnelling, diffusion or count of equivalent paths. Where two fragments meet, a constant is per site, and is to be multiplied by both coverages. The adsorbate's atoms vibrate harmonically on a rigid slab, with imaginary modes and those under 50 cm⁻¹ raised to that, which understates the entropy of what is loosely bound.", "°C": [200, 300, 400], "forward": {"rev-vdW-DF2_zero_point_change_to_the_top_eV": -0.1, "rev-vdW-DF2_prefactor_over_the_top_at_300_°C_per_s": "3.2e+13", "log10_rate_constant_per_s": {"rev-vdW-DF2": [-1.9, 0.9, 2.9], "r²SCAN+rVV10": [-1.3, 1.4, 3.3], "optB88-vdW": [-0.8, 1.8, 3.7], "RPBE": [-0.7, 1.9, 3.7], "range": [1.2, 1.0, 0.8], "range_without_RPBE": [1.1, 0.9, 0.8]}}, "backward": {"rev-vdW-DF2_zero_point_change_to_the_top_eV": -0.06, "rev-vdW-DF2_prefactor_over_the_top_at_300_°C_per_s": "8.3e+12", "log10_rate_constant_per_s": {"rev-vdW-DF2": [0.3, 2.5, 4.1], "r²SCAN+rVV10": [-0.9, 1.5, 3.3], "optB88-vdW": [-0.1, 2.2, 3.8], "RPBE": [-0.1, 2.2, 3.9], "range": [1.2, 1.0, 0.8], "range_without_RPBE": [1.2, 1.0, 0.8]}}}, "in_rev-vdW-DF2": {"apart": {"CCCC*": "C to 2 Si and 1 W (×2); C to 1 Si and 1 W (×2)", "C*": "C to 2 Si and 1 W", "CCC*": "C to 2 Si and 1 W; C to 1 W; C to 1 Si and 1 W"}, "along_the_path": {"before": {"eV_against_the_top_on_the_structures_mesh": -1.52, "parting_C1–C2_Å": 1.51, "bonded": "C to 2 Si and 1 W; C to 1 Si and 1 W (×2); C to 3 Si"}, "top": {"eV_against_the_top_on_the_structures_mesh": 0.0, "parting_C1–C2_Å": 2.16, "bonded": "C to 2 Si and 1 W; C to 1 Si and 1 W; C to 2 Si"}, "after": {"eV_against_the_top_on_the_structures_mesh": -0.18, "parting_C1–C2_Å": 2.73, "bonded": "C to 2 Si and 1 W; C to 1 Si and 1 W; C to 2 Si"}}, "at_the_top": {"bonds_to_the_slab_Å": {"C1–Si(s)": [1.82, 1.85], "C1–W(s)": [2.24], "C2–Si(s)": [1.81], "C2–W(s)": [2.31], "C4–Si(s)": [1.88, 1.94]}, "own_bonds_Å": {"C2–C3": 1.33, "C3–C4": 1.33}, "bader_charge_e": -4.1, "bader_charges_e": {"C1": -1.77, "C2": -0.82, "C3": -0.28, "C4": -1.22}, "work_function_eV": {"clean": 4.63, "with_it": 4.83}, "d_band_centre_of_the_bonded_atoms_when_clean_eV": -0.31, "largest_move_of_a_slab_atom_Å": 0.87, "wavenumbers_cm-1": "244i 281 285 364 372 468 480 525 643 736 1147 1590", "structure_Å": "C1 0.00 0.00 0.62; C2 -0.58 -2.06 0.86; C3 -0.01 -3.25 1.05; C4 0.16 -4.56 0.91; W(s) 0.01 -1.26 -1.23; Si(s) -1.02 1.19 -0.31; Si(s) 1.78 0.24 0.16; Si(s) -2.12 -2.36 -0.06; Si(s) -1.08 -5.42 -0.30; Si(s) 1.45 -5.68 0.14"}}, "doubts": ["Some of these results are doubtful; see the notes after them."], "notes_on_the_results": {"doubts": ["C* moves distant atoms of the slab by up to 0.41 Å, so its energy may include a change of the face itself.", "CCC* moves distant atoms of the slab by up to 0.5 Å, so its energy may include a change of the face itself.", "The top moves distant atoms of the slab by up to 0.65 Å, so its energy may include a change of the face itself."]}, "run_times": ["a search for a fragment's poses with the learned potential PET-MAD (88 atoms): 514 s on 16 vCPUs (Intel Xeon).", "a search for a step's saddles with the learned potential PET-MAD, 2 runs (88 atoms): 506 to 824 s each on 16 vCPUs (Intel Xeon).", "rev-vdW-DF2 search for a saddle and its ends in our DFT code, with the learned potential PET-MAD choosing the steps, 3 runs (88 atoms): 222 to 609 s each on 16 vCPUs (AMD EPYC, Intel Xeon).", "rev-vdW-DF2 relaxation of a slab in our DFT code (84 atoms): 26 s on 16 vCPUs (AMD EPYC).", "rev-vdW-DF2 single point on a slab in our DFT code, with a search for lower electronic states, 3 runs (84 to 88 atoms): 18 to 300 s each on 16 vCPUs (AMD EPYC).", "r²SCAN+rVV10 single point on a slab in our DFT code, with a search for lower electronic states, 2 runs (84 to 88 atoms): 68 to 135 s each on 16 vCPUs (AMD EPYC).", "optB88-vdW single point on a slab in our DFT code, with a search for lower electronic states, 2 runs (84 to 88 atoms): 23 to 31 s each on 16 vCPUs (AMD EPYC).", "RPBE single point on a slab in our DFT code, with a search for lower electronic states, 2 runs (84 to 88 atoms): 18 to 45 s each on 16 vCPUs (AMD EPYC).", "searches for saddles and their ends with a learned potential, and not DFT (88 atoms): 15 s on one shared H100.", "rev-vdW-DF2 force constants of an adsorbate by finite differences in our DFT code (88 atoms): 269 s on 16 vCPUs (AMD EPYC)."]}